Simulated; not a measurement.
{"series": "ZrO2 with 2n Gd on cation sites and n anion vacancies, in a cell of 32 formula units, as a (001) film at 0% strain", "what_changes": "the number n", "about": "These values are gathered from the members' own records, and the series may have further members that aren't given here. A pair of members is compared in the methods that have both. The methods disagree on it if two put it in opposite orders, each by more than any stated margin, and it's otherwise too close to tell if one is within that margin. Signs are counted likewise. A percentage is null where the mean size is within the margin. Agreement between methods doesn't show that they're right.", "quantities": [{"quantity": "the monoclinic (P2₁/c) phase's energy over that of the polar phase in the film's named orientation, in meV per formula unit", "methods_and_checks": ["DFT, from structures that the learned potential PET-MAD proposed. Each semilocal functional has its own relaxations, and any other method is a single point on those of r²SCAN+rVV10. A film is a bulk cell, strained from its own composition's stress-free polar phase. This phase takes its lowest orientation on that plane in r²SCAN+rVV10, while the polar one that it's set against isn't turned. The other methods mostly keep that orientation, which needn't be their lowest. The nearest checks against measurements follow, for r²SCAN+rVV10. The tetragonal phase's energy over the monoclinic's at 0 K, against the heats of that change in hot HfO2 and ZrO2: 28% too high on 2 values (mark 30%); the change is 98% off. This missed our marks. Whether the dopants with which one lab found a high remanent polarisation (Y, La, Sr, Ba, Nd, Sm and Er) favour polar over monoclinic HfO2, at 6.25%, more than those with a low one (Al, Ga, In, Mg, Co and Ni): 42 of 42 pairs go the right way. This met our marks. The order within either group wasn't tested. Which way HfO2's phases move with more Y, Sr, Ba, Mg or Ce, against experiment: 5 of 6 go the right way. This met our marks. The wrong one is Mg's."], "members": [{"member": "n = 0 (Zr32O64)", "r²SCAN+rVV10": -30.3, "r²SCAN": -43.7, "PBEsol": -47.5, "LDA": -35.6, "HSE06": -52.7, "RPA@r²SCAN": -34.1}, {"member": "n = 1 (Zr30Gd2O63)", "r²SCAN+rVV10": -15.1, "r²SCAN": -29.6, "PBEsol": -33.1, "LDA": -19.8, "HSE06": -40.5}, {"member": "n = 2 (Zr28Gd4O62)", "note": "Its own record lists a doubt. Of two searches for the stress-free polar phase, before any neutral vacancy was added, the less distorted cell was kept, which lay 16% of the way to another phase or variant. The other, at 45%, was 22 meV per formula unit lower in r²SCAN+rVV10.", "r²SCAN": -30.6, "PBEsol": -32.3, "LDA": -21.8, "HSE06": -39.5}]}, {"quantity": "the tetragonal (P4₂/nmc) phase's energy over that of the polar phase in the film's named orientation, in meV per formula unit", "methods_and_checks": ["DFT, from structures that the learned potential PET-MAD proposed. Each semilocal functional has its own relaxations, and any other method is a single point on those of r²SCAN+rVV10. A film is a bulk cell, strained from its own composition's stress-free polar phase. This phase takes its lowest orientation on that plane in r²SCAN+rVV10, while the polar one that it's set against isn't turned. The other methods mostly keep that orientation, which needn't be their lowest. The nearest checks against measurements follow, for r²SCAN+rVV10. The tetragonal phase's energy over the monoclinic's at 0 K, against the heats of that change in hot HfO2 and ZrO2: 28% too high on 2 values (mark 30%); the change is 98% off. This missed our marks. Whether the dopants with which one lab found a high remanent polarisation (Y, La, Sr, Ba, Nd, Sm and Er) favour polar over monoclinic HfO2, at 6.25%, more than those with a low one (Al, Ga, In, Mg, Co and Ni): 42 of 42 pairs go the right way. This met our marks. The order within either group wasn't tested. Which way HfO2's phases move with more Y, Sr, Ba, Mg or Ce, against experiment: 5 of 6 go the right way. This met our marks. The wrong one is Mg's."], "members": [{"member": "n = 0 (Zr32O64)", "r²SCAN+rVV10": 32.5, "r²SCAN": 34.5, "PBEsol": 32.9, "LDA": 22.7, "HSE06": 37.0, "RPA@r²SCAN": 35.2}, {"member": "n = 1 (Zr30Gd2O63)", "r²SCAN+rVV10": 6.6, "r²SCAN": 11.6, "PBEsol": 8.2, "LDA": -6.9, "HSE06": 14.6}, {"member": "n = 2 (Zr28Gd4O62)", "note": "Its own record lists a doubt. Of two searches for the stress-free polar phase, before any neutral vacancy was added, the less distorted cell was kept, which lay 16% of the way to another phase or variant. The other, at 45%, was 22 meV per formula unit lower in r²SCAN+rVV10. The cell that is listed as tetragonal is so only on average. It has distorted with the cell's own period, and only 48% of the Hf and Zr that could have eight bonds keep them. An undistorted tetragonal phase would lie higher.", "r²SCAN": -23.1, "PBEsol": -25.2, "LDA": -43.3, "HSE06": -21.4}]}, {"quantity": "the best-oriented polar phase's energy over that of the polar phase in the film's named orientation, in meV per formula unit", "methods_and_checks": ["DFT, from structures that the learned potential PET-MAD proposed. Each semilocal functional has its own relaxations, and any other method is a single point on those of r²SCAN+rVV10. A film is a bulk cell, strained from its own composition's stress-free polar phase. This phase takes its lowest orientation on that plane in r²SCAN+rVV10, while the polar one that it's set against isn't turned. The other methods mostly keep that orientation, which needn't be their lowest. The nearest checks against measurements follow, for r²SCAN+rVV10. The tetragonal phase's energy over the monoclinic's at 0 K, against the heats of that change in hot HfO2 and ZrO2: 28% too high on 2 values (mark 30%); the change is 98% off. This missed our marks. Whether the dopants with which one lab found a high remanent polarisation (Y, La, Sr, Ba, Nd, Sm and Er) favour polar over monoclinic HfO2, at 6.25%, more than those with a low one (Al, Ga, In, Mg, Co and Ni): 42 of 42 pairs go the right way. This met our marks. The order within either group wasn't tested. Which way HfO2's phases move with more Y, Sr, Ba, Mg or Ce, against experiment: 5 of 6 go the right way. This met our marks. The wrong one is Mg's."], "members": [{"member": "n = 0 (Zr32O64)", "r²SCAN+rVV10": 0.0, "r²SCAN": 0.0, "PBEsol": 0.0, "LDA": 0.0, "HSE06": 0.0, "RPA@r²SCAN": 0.0}, {"member": "n = 1 (Zr30Gd2O63)", "r²SCAN+rVV10": 0.0, "r²SCAN": 0.0, "PBEsol": 0.0, "LDA": 0.0, "HSE06": 0.0}, {"member": "n = 2 (Zr28Gd4O62)", "note": "Its own record lists a doubt. Of two searches for the stress-free polar phase, before any neutral vacancy was added, the less distorted cell was kept, which lay 16% of the way to another phase or variant. The other, at 45%, was 22 meV per formula unit lower in r²SCAN+rVV10.", "r²SCAN+rVV10": 0.0, "r²SCAN": 0.0, "PBEsol": 0.0, "LDA": 0.0, "HSE06": 0.0}], "agreement": {"margin": 2.0, "all methods": {"on_each_member's_sign": {"agree": 0, "disagree": 0, "too_close_to_tell": 3}, "on_each_pair's_order": {"agree": 0, "disagree": 0, "too_close_to_tell": 3}}, "r²SCAN against r²SCAN+rVV10": {"on_each_member's_sign": {"agree": 0, "disagree": 0, "too_close_to_tell": 3}, "on_each_pair's_order": {"agree": 0, "disagree": 0, "too_close_to_tell": 3}, "mean_difference": 0.0, "mean_absolute_difference_as_percent_of_the_mean_size": null, "mean_absolute_difference_in_changes_between_members_as_percent_of_their_mean_size": null}, "PBEsol against r²SCAN+rVV10": {"on_each_member's_sign": {"agree": 0, "disagree": 0, "too_close_to_tell": 3}, "on_each_pair's_order": {"agree": 0, "disagree": 0, "too_close_to_tell": 3}, "mean_difference": 0.0, "mean_absolute_difference_as_percent_of_the_mean_size": null, "mean_absolute_difference_in_changes_between_members_as_percent_of_their_mean_size": null}, "LDA against r²SCAN+rVV10": {"on_each_member's_sign": {"agree": 0, "disagree": 0, "too_close_to_tell": 3}, "on_each_pair's_order": {"agree": 0, "disagree": 0, "too_close_to_tell": 3}, "mean_difference": 0.0, "mean_absolute_difference_as_percent_of_the_mean_size": null, "mean_absolute_difference_in_changes_between_members_as_percent_of_their_mean_size": null}, "HSE06 against r²SCAN+rVV10": {"on_each_member's_sign": {"agree": 0, "disagree": 0, "too_close_to_tell": 3}, "on_each_pair's_order": {"agree": 0, "disagree": 0, "too_close_to_tell": 3}, "mean_difference": 0.0, "mean_absolute_difference_as_percent_of_the_mean_size": null, "mean_absolute_difference_in_changes_between_members_as_percent_of_their_mean_size": null}}}, {"quantity": "the polar phase's gap, in eV", "methods_and_checks": ["DFT, from structures that the learned potential PET-MAD proposed. Each semilocal functional has its own relaxations, and any other method is a single point on those of r²SCAN+rVV10. A film is a bulk cell, strained from its own composition's stress-free polar phase. The gap counts a defect's level. The nearest checks against measurements follow. The HSE06 gap, against a film of Hf0.5Zr0.5O2: 6% too high on 1 value (mark 10%). This met our marks."], "members": [{"member": "n = 0 (Zr32O64)", "r²SCAN+rVV10": 4.4, "r²SCAN": 4.4, "PBEsol": 3.87, "LDA": 3.9, "HSE06": 5.52, "G₀W₀@r²SCAN": 5.76}, {"member": "n = 1 (Zr30Gd2O63)", "r²SCAN+rVV10": 3.95, "r²SCAN": 3.99, "PBEsol": 3.5, "LDA": 3.51, "HSE06": 5.04}, {"member": "n = 2 (Zr28Gd4O62)", "note": "Its own record lists a doubt. Of two searches for the stress-free polar phase, before any neutral vacancy was added, the less distorted cell was kept, which lay 16% of the way to another phase or variant. The other, at 45%, was 22 meV per formula unit lower in r²SCAN+rVV10.", "r²SCAN+rVV10": 3.91, "r²SCAN": 3.97, "PBEsol": 3.49, "LDA": 3.49, "HSE06": 5.01}], "agreement": {"margin": 0.03, "all methods": {"on_each_member's_sign": {"agree": 3, "disagree": 0}, "on_each_pair's_order": {"agree": 2, "disagree": 0, "too_close_to_tell": 1}}, "r²SCAN against r²SCAN+rVV10": {"on_each_member's_sign": {"agree": 3, "disagree": 0}, "on_each_pair's_order": {"agree": 2, "disagree": 0, "too_close_to_tell": 1}, "mean_difference": 0.0333, "mean_absolute_difference_as_percent_of_the_mean_size": 0.8, "mean_absolute_difference_in_changes_between_members_as_percent_of_their_mean_size": 12.2}, "PBEsol against r²SCAN+rVV10": {"on_each_member's_sign": {"agree": 3, "disagree": 0}, "on_each_pair's_order": {"agree": 2, "disagree": 0, "too_close_to_tell": 1}, "mean_difference": -0.467, "mean_absolute_difference_as_percent_of_the_mean_size": 11.4, "mean_absolute_difference_in_changes_between_members_as_percent_of_their_mean_size": 22.4}, "LDA against r²SCAN+rVV10": {"on_each_member's_sign": {"agree": 3, "disagree": 0}, "on_each_pair's_order": {"agree": 2, "disagree": 0, "too_close_to_tell": 1}, "mean_difference": -0.453, "mean_absolute_difference_as_percent_of_the_mean_size": 11.1, "mean_absolute_difference_in_changes_between_members_as_percent_of_their_mean_size": 16.3}, "HSE06 against r²SCAN+rVV10": {"on_each_member's_sign": {"agree": 3, "disagree": 0}, "on_each_pair's_order": {"agree": 2, "disagree": 0, "too_close_to_tell": 1}, "mean_difference": 1.1, "mean_absolute_difference_as_percent_of_the_mean_size": 27.0, "mean_absolute_difference_in_changes_between_members_as_percent_of_their_mean_size": 6.1}}}, {"quantity": "the barrier to uniform reversal by the tetragonal structure, in meV per formula unit", "methods_and_checks": ["DFT, from structures that the learned potential PET-MAD proposed. Each semilocal functional has its own relaxations, and any other method is a single point on those of r²SCAN+rVV10. A film is a bulk cell, strained from its own composition's stress-free polar phase. A barrier is its top over the starting state, so it leaves out the larger climb from any lower structure on the way. Barriers have no measured values. The nearest checks against measurements follow, for r²SCAN+rVV10. The steepest slope of a uniform reversal's energy against its polarisation, on the route where it's least, against the coercive fields along c of (111) HfO2 films with Ce, Y or Zr: 7.7 times as large on 5 values (mark 50%). This missed our marks. Films switch by nuclei and moving walls."], "members": [{"member": "n = 0 (Zr32O64)", "r²SCAN+rVV10": 44.1, "r²SCAN": 42.4, "PBEsol": 43.7, "LDA": 42.1, "HSE06": 42.5, "RPA@r²SCAN": 48.1}, {"member": "n = 1 (Zr30Gd2O63)", "r²SCAN+rVV10": 28.3, "r²SCAN": 27.7, "PBEsol": 28.3, "LDA": 24.9, "HSE06": 27.2}, {"member": "n = 2 (Zr28Gd4O62)", "note": "No value, as the reversed state relaxed to a structure nearer to the tetragonal phase."}], "agreement": {"margin": 2.0, "all methods": {"on_each_member's_sign": {"agree": 2, "disagree": 0}, "on_each_pair's_order": {"agree": 1, "disagree": 0}}, "r²SCAN against r²SCAN+rVV10": {"on_each_member's_sign": {"agree": 2, "disagree": 0}, "on_each_pair's_order": {"agree": 1, "disagree": 0}, "mean_difference": -1.15, "mean_absolute_difference_as_percent_of_the_mean_size": 3.2, "mean_absolute_difference_in_changes_between_members_as_percent_of_their_mean_size": 7.0}, "PBEsol against r²SCAN+rVV10": {"on_each_member's_sign": {"agree": 2, "disagree": 0}, "on_each_pair's_order": {"agree": 1, "disagree": 0}, "mean_difference": -0.2, "mean_absolute_difference_as_percent_of_the_mean_size": 0.6, "mean_absolute_difference_in_changes_between_members_as_percent_of_their_mean_size": 2.5}, "LDA against r²SCAN+rVV10": {"on_each_member's_sign": {"agree": 2, "disagree": 0}, "on_each_pair's_order": {"agree": 1, "disagree": 0}, "mean_difference": -2.7, "mean_absolute_difference_as_percent_of_the_mean_size": 7.5, "mean_absolute_difference_in_changes_between_members_as_percent_of_their_mean_size": 8.9}, "HSE06 against r²SCAN+rVV10": {"on_each_member's_sign": {"agree": 2, "disagree": 0}, "on_each_pair's_order": {"agree": 1, "disagree": 0}, "mean_difference": -1.35, "mean_absolute_difference_as_percent_of_the_mean_size": 3.7, "mean_absolute_difference_in_changes_between_members_as_percent_of_their_mean_size": 3.2}}}, {"quantity": "the barrier to uniform reversal across the cation planes, in meV per formula unit", "methods_and_checks": ["DFT, from structures that the learned potential PET-MAD proposed. Each semilocal functional has its own relaxations, and any other method is a single point on those of r²SCAN+rVV10. A film is a bulk cell, strained from its own composition's stress-free polar phase. A barrier is its top over the starting state, so it leaves out the larger climb from any lower structure on the way. Barriers have no measured values. The nearest checks against measurements follow, for r²SCAN+rVV10. The steepest slope of a uniform reversal's energy against its polarisation, on the route where it's least, against the coercive fields along c of (111) HfO2 films with Ce, Y or Zr: 7.7 times as large on 5 values (mark 50%). This missed our marks. Films switch by nuclei and moving walls."], "members": [{"member": "n = 0 (Zr32O64)", "r²SCAN+rVV10": 131.6, "r²SCAN": 145.5, "PBEsol": 137.2, "LDA": 133.0, "HSE06": 166.8, "RPA@r²SCAN": 146.4}, {"member": "n = 1 (Zr30Gd2O63)", "r²SCAN+rVV10": 147.8, "r²SCAN": 160.6, "PBEsol": 150.8, "LDA": 148.0, "HSE06": 182.0}, {"member": "n = 2 (Zr28Gd4O62)", "note": "No value, as the reversed state relaxed to a structure nearer to the tetragonal phase."}], "agreement": {"margin": 2.0, "all methods": {"on_each_member's_sign": {"agree": 2, "disagree": 0}, "on_each_pair's_order": {"agree": 1, "disagree": 0}}, "r²SCAN against r²SCAN+rVV10": {"on_each_member's_sign": {"agree": 2, "disagree": 0}, "on_each_pair's_order": {"agree": 1, "disagree": 0}, "mean_difference": 13.3, "mean_absolute_difference_as_percent_of_the_mean_size": 9.6, "mean_absolute_difference_in_changes_between_members_as_percent_of_their_mean_size": 6.8}, "PBEsol against r²SCAN+rVV10": {"on_each_member's_sign": {"agree": 2, "disagree": 0}, "on_each_pair's_order": {"agree": 1, "disagree": 0}, "mean_difference": 4.3, "mean_absolute_difference_as_percent_of_the_mean_size": 3.1, "mean_absolute_difference_in_changes_between_members_as_percent_of_their_mean_size": 16.0}, "LDA against r²SCAN+rVV10": {"on_each_member's_sign": {"agree": 2, "disagree": 0}, "on_each_pair's_order": {"agree": 1, "disagree": 0}, "mean_difference": 0.8, "mean_absolute_difference_as_percent_of_the_mean_size": 0.6, "mean_absolute_difference_in_changes_between_members_as_percent_of_their_mean_size": 7.4}, "HSE06 against r²SCAN+rVV10": {"on_each_member's_sign": {"agree": 2, "disagree": 0}, "on_each_pair's_order": {"agree": 1, "disagree": 0}, "mean_difference": 34.7, "mean_absolute_difference_as_percent_of_the_mean_size": 24.8, "mean_absolute_difference_in_changes_between_members_as_percent_of_their_mean_size": 6.2}}}, {"quantity": "the barrier on the lowest free path found, in meV per formula unit", "methods_and_checks": ["DFT, from structures that the learned potential PET-MAD proposed. Each semilocal functional has its own relaxations, and any other method is a single point on those of r²SCAN+rVV10. A film is a bulk cell, strained from its own composition's stress-free polar phase. A barrier is its top over the starting state, so it leaves out the larger climb from any lower structure on the way. On a free path the rows of atoms needn't reverse in step, so its barrier depends on the cell's size. The main method is r²SCAN+rVV10. The other methods have only the saddle that is highest in the main one. Barriers have no measured values. The nearest checks against measurements follow, for r²SCAN+rVV10. The steepest slope of a uniform reversal's energy against its polarisation, on the route where it's least, against the coercive fields along c of (111) HfO2 films with Ce, Y or Zr: 7.7 times as large on 5 values (mark 50%). This missed our marks. Films switch by nuclei and moving walls."], "members": [{"member": "n = 0 (Zr32O64)", "r²SCAN+rVV10": 33.6, "r²SCAN": 34.6, "PBEsol": 30.7, "LDA": 32.9, "HSE06": 37.9}, {"member": "n = 1 (Zr30Gd2O63)", "r²SCAN+rVV10": 18.5, "r²SCAN": 18.5, "PBEsol": 19.0, "LDA": 16.1, "HSE06": 17.9}, {"member": "n = 2 (Zr28Gd4O62)", "note": "No value, for a reason that its own record gives."}], "agreement": {"margin": 2.0, "all methods": {"on_each_member's_sign": {"agree": 2, "disagree": 0}, "on_each_pair's_order": {"agree": 1, "disagree": 0}}, "r²SCAN against r²SCAN+rVV10": {"on_each_member's_sign": {"agree": 2, "disagree": 0}, "on_each_pair's_order": {"agree": 1, "disagree": 0}, "mean_difference": 0.5, "mean_absolute_difference_as_percent_of_the_mean_size": 1.9, "mean_absolute_difference_in_changes_between_members_as_percent_of_their_mean_size": 6.6}, "PBEsol against r²SCAN+rVV10": {"on_each_member's_sign": {"agree": 2, "disagree": 0}, "on_each_pair's_order": {"agree": 1, "disagree": 0}, "mean_difference": -1.2, "mean_absolute_difference_as_percent_of_the_mean_size": 6.5, "mean_absolute_difference_in_changes_between_members_as_percent_of_their_mean_size": 22.5}, "LDA against r²SCAN+rVV10": {"on_each_member's_sign": {"agree": 2, "disagree": 0}, "on_each_pair's_order": {"agree": 1, "disagree": 0}, "mean_difference": -1.55, "mean_absolute_difference_as_percent_of_the_mean_size": 6.0, "mean_absolute_difference_in_changes_between_members_as_percent_of_their_mean_size": 11.3}, "HSE06 against r²SCAN+rVV10": {"on_each_member's_sign": {"agree": 2, "disagree": 0}, "on_each_pair's_order": {"agree": 1, "disagree": 0}, "mean_difference": 1.85, "mean_absolute_difference_as_percent_of_the_mean_size": 9.4, "mean_absolute_difference_in_changes_between_members_as_percent_of_their_mean_size": 32.5}}}, {"quantity": "the polarisation that reverses by the tetragonal structure, in μC/cm²", "methods_and_checks": ["DFT, from structures that the learned potential PET-MAD proposed. Each semilocal functional has its own relaxations, and any other method is a single point on those of r²SCAN+rVV10. A film is a bulk cell, strained from its own composition's stress-free polar phase. The nearest checks against measurements follow, for r²SCAN+rVV10. The polarisation by the tetragonal route, against spontaneous ones inferred from Y-doped HfO2 films: 12% off on 3 values (mark 20%). This met our marks. That polarisation, against √3 times the remanent one of (111) HfO2 films with Ce, Y or Zr: 2.1 times as large on 5 values (mark 20%); the changes are 46% off; 2 of 2 go the right way. This missed our marks. A remanent value counts only the part of a film that is polar and switches."], "members": [{"member": "n = 0 (Zr32O64)", "r²SCAN+rVV10": 53.7, "r²SCAN": 51.7, "PBEsol": 54.5, "LDA": 56.4}, {"member": "n = 1 (Zr30Gd2O63)", "r²SCAN+rVV10": 47.6, "r²SCAN": 46.0, "PBEsol": 48.6, "LDA": 49.5}, {"member": "n = 2 (Zr28Gd4O62)", "note": "No value, as the reversed state relaxed to a structure nearer to the tetragonal phase."}], "agreement": {"margin": 0.3, "all methods": {"on_each_member's_sign": {"agree": 2, "disagree": 0}, "on_each_pair's_order": {"agree": 1, "disagree": 0}}, "r²SCAN against r²SCAN+rVV10": {"on_each_member's_sign": {"agree": 2, "disagree": 0}, "on_each_pair's_order": {"agree": 1, "disagree": 0}, "mean_difference": -1.8, "mean_absolute_difference_as_percent_of_the_mean_size": 3.6, "mean_absolute_difference_in_changes_between_members_as_percent_of_their_mean_size": 6.6}, "PBEsol against r²SCAN+rVV10": {"on_each_member's_sign": {"agree": 2, "disagree": 0}, "on_each_pair's_order": {"agree": 1, "disagree": 0}, "mean_difference": 0.9, "mean_absolute_difference_as_percent_of_the_mean_size": 1.8, "mean_absolute_difference_in_changes_between_members_as_percent_of_their_mean_size": 3.3}, "LDA against r²SCAN+rVV10": {"on_each_member's_sign": {"agree": 2, "disagree": 0}, "on_each_pair's_order": {"agree": 1, "disagree": 0}, "mean_difference": 2.3, "mean_absolute_difference_as_percent_of_the_mean_size": 4.5, "mean_absolute_difference_in_changes_between_members_as_percent_of_their_mean_size": 13.1}}}, {"quantity": "the polarisation that reverses across the cation planes, in μC/cm²", "methods_and_checks": ["DFT, from structures that the learned potential PET-MAD proposed. Each semilocal functional has its own relaxations, and any other method is a single point on those of r²SCAN+rVV10. A film is a bulk cell, strained from its own composition's stress-free polar phase. The nearest checks against measurements follow, for r²SCAN+rVV10. The polarisation by the tetragonal route, against spontaneous ones inferred from Y-doped HfO2 films: 12% off on 3 values (mark 20%). This met our marks. That polarisation, against √3 times the remanent one of (111) HfO2 films with Ce, Y or Zr: 2.1 times as large on 5 values (mark 20%); the changes are 46% off; 2 of 2 go the right way. This missed our marks. A remanent value counts only the part of a film that is polar and switches."], "members": [{"member": "n = 0 (Zr32O64)", "r²SCAN+rVV10": 66.4, "r²SCAN": 67.8, "PBEsol": 66.2, "LDA": 66.1}, {"member": "n = 1 (Zr30Gd2O63)", "r²SCAN+rVV10": 67.8, "r²SCAN": 68.8, "PBEsol": 67.6, "LDA": 68.4}, {"member": "n = 2 (Zr28Gd4O62)", "note": "No value, as the reversed state relaxed to a structure nearer to the tetragonal phase."}], "agreement": {"margin": 0.3, "all methods": {"on_each_member's_sign": {"agree": 2, "disagree": 0}, "on_each_pair's_order": {"agree": 1, "disagree": 0}}, "r²SCAN against r²SCAN+rVV10": {"on_each_member's_sign": {"agree": 2, "disagree": 0}, "on_each_pair's_order": {"agree": 1, "disagree": 0}, "mean_difference": 1.2, "mean_absolute_difference_as_percent_of_the_mean_size": 1.8}, "PBEsol against r²SCAN+rVV10": {"on_each_member's_sign": {"agree": 2, "disagree": 0}, "on_each_pair's_order": {"agree": 1, "disagree": 0}, "mean_difference": -0.2, "mean_absolute_difference_as_percent_of_the_mean_size": 0.3, "mean_absolute_difference_in_changes_between_members_as_percent_of_their_mean_size": 0.0}, "LDA against r²SCAN+rVV10": {"on_each_member's_sign": {"agree": 2, "disagree": 0}, "on_each_pair's_order": {"agree": 1, "disagree": 0}, "mean_difference": 0.15, "mean_absolute_difference_as_percent_of_the_mean_size": 0.7, "mean_absolute_difference_in_changes_between_members_as_percent_of_their_mean_size": 64.3}}}]}